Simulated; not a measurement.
{"formula": "NiP2O7", "space_group": "P2_1", "property": "electronic permittivity and Born charges", "method": {"name": "HSE06 perturbation theory, with the ions held, on the structure from r²SCAN+U (U = 2.4 eV on Ni)", "program": "dft", "known_error": "In our tests of HSE06 on 19 crystals without moments, the electronic permittivity was typically 2% from the measured one, and at worst 35% too low."}, "notes": ["The indices and the reflectance, at normal incidence, hold well below the gap and above the vibrations, and the polarisability is by Clausius and Mossotti's relation. A single permittivity is a mean over directions, and the single index and the reflectance follow from the mean electronic permittivity. The principal indices are listed lowest first, and the birefringence is their spread.", "Tensors have x along a and y in the plane of a and b, and a Born tensor is that of the atom at its site's listed position, with a row for each direction of the field. An element's sites are numbered in the structure's order.", "The structure's stability wasn't tested in HSE06.", "The remaining notes are on the crystal's structure and ground state.", "In a compound of low-spin Fe, Co or Ni without moments, the gap in r²SCAN+U can be too wide as well as too narrow."], "caution": "Some of these results are doubtful; see the notes after them.", "values": {"electronic_permittivity": 5.08, "refractive_index": 2.25, "principal_refractive_indices": [2.014, 2.28, 2.446], "birefringence": 0.432, "reflectance_below_the_gap": 0.148, "electronic_polarisability_Å3_per_formula_unit": 15.6, "electronic_permittivity_tensor": [[5.39, 0, -0.89], [0, 5.2, 0], [-0.89, 0, 4.64]], "born_charges_e": [{"site": "Ni", "mean": 3.55, "tensor": [[3.82, 0.21, -0.58], [0.05, 3.83, -0.54], [-0.43, -0.14, 3.0]]}, {"site": "P1", "mean": 5.07, "tensor": [[5.49, -0.69, -1.22], [0.48, 4.65, -1.74], [0.63, -1.15, 5.08]]}, {"site": "P2", "mean": 5.08, "tensor": [[6.02, -0.91, -0.6], [1.29, 5.14, -1.74], [-0.6, -2.59, 4.09]]}, {"site": "O1", "mean": -2.14, "tensor": [[-3.52, -0.91, 0.92], [-2.04, -1.7, 0.82], [1.19, 0.68, -1.21]]}, {"site": "O2", "mean": -1.87, "tensor": [[-2.82, 1.64, -0.65], [0.85, -1.69, 0.53], [-1.05, 1.22, -1.11]]}, {"site": "O3", "mean": -2.1, "tensor": [[-0.81, -0.71, 1.06], [0.15, -2.4, 2.31], [-0.41, 1.84, -3.08]]}, {"site": "O4", "mean": -2.11, "tensor": [[-1.4, -1.31, 0.7], [-1.0, -3.48, 1.12], [0.7, 2.17, -1.44]]}, {"site": "O5", "mean": -1.97, "tensor": [[-1.55, -0.24, -0.69], [-0.2, -1.54, -0.71], [-0.72, -0.65, -2.81]]}, {"site": "O6", "mean": -1.62, "tensor": [[-2.37, 1.47, -0.32], [0.89, -1.63, 0.24], [-0.74, 0.63, -0.87]]}, {"site": "O7", "mean": -1.9, "tensor": [[-2.87, 0.39, 1.37], [1.6, -1.19, -1.21], [1.43, -0.63, -1.65]]}]}, "structure": {"cell": {"a": 4.621, "b": 7.582, "c": 6.729, "beta": 105.83}, "sites": [["Ni", "2a", 0.2213, 0, 0.2282], ["P", "2a", 0.2255, 0.7323, 0.6005], ["P", "2a", 0.3892, 0.3213, 0.008], ["O", "2a", -0.0584, 0.6932, 0.6678], ["O", "2a", 0.1497, 0.4623, 0.9625], ["O", "2a", 0.1103, 0.8353, 0.4013], ["O", "2a", 0.2825, 0.1308, 0.0108], ["O", "2a", 0.4238, 0.8679, 0.7619], ["O", "2a", 0.4122, 0.5672, 0.5885], ["O", "2a", 0.4019, 0.8119, 0.1335]], "relaxed_in": "r²SCAN+U (U = 2.4 eV on Ni)", "starting_structure": "a calculated one from the Alexandria database"}, "ground_state": {"method": "r²SCAN+U", "program": "dft", "energy_above_hull_meV_per_atom": 193, "magnetic_order": "none"}, "notes_on_the_results": {"notes": ["Where the gap without exact exchange is narrow or closed, as it is here, HSE06's electronic permittivity can be far off.", "The remaining notes are on the crystal's structure and ground state.", "The crystal's relaxation moved far from the starting structure."]}, "run_times": {"this_property": ["HSE06 single point (20 atoms, 45 k-points): 62 s on 16 vCPUs (Intel Xeon).", "HSE06 DFPT permittivity and Born charges with their ground state (20 atoms, 45 k-points, further k-points of its own for the field's response): 2.8 min on 32 vCPUs (Intel Xeon).", "Together these used 1.8 vCPU-hours."]}}